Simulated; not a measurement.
{"formula": "MnFeAl2", "space_group": "Pmmm", "property": "relaxed structure and formation energy", "method": {"name": "r²SCAN", "program": "dft", "known_error": "On magnetic metals in our tests, it missed measured formation enthalpies by 0.08 eV per atom and volumes by 2% on average. Its competing phases and elements may have used one too. Put on one zero, their energies agreed within 0.13 meV per atom in nine of ten, but about one magnetic run in fifty ended in another state."}, "notes": ["A learned potential took the relaxation's first steps, and DFT finished it. No distortion of lower symmetry was looked for, except any that an order of spins or orbitals brings, so the crystal may be unstable against one.", "The hull is built from a list of measured and predicted phases of these elements, in the same method. Most of those were relaxed by a learned potential and then loosely by DFT, which in a few left the potential's cell as it was.", "In our tests the cohesive energies of 22 transition metals missed by 0.4 eV per atom on average, and a compound carries its elements' errors in proportion.", "The states at the Fermi level are averaged over about 0.1 eV.", "The formation energy is relative to antiferromagnetic δ-Mn (lower in r²SCAN than its usual form), ferromagnetic bcc Fe and fcc Al.", "r²SCAN puts the magnetic metals Cr, Fe and Co too low in energy beside many of their compounds, so one that has been made can seem unstable, most of all where that element is among its competing phases. In our tests, the formation energies of CoSb, Co₂P, Zr₂Co, HfCo₂, FeGe, FeSi and Cr₃Si lay about 0.1 to 0.2 eV per atom above measured ones, but those of Pt's alloys with Cr or Fe (CrPt₃, FePt, FePt₃ and Fe₃Pt) lay about as far below.", "r²SCAN can give a metal moments that are too large, or that the real one lacks, and can choose the wrong order."], "caution": "Some of these results are doubtful; see the notes after them.", "structure": {"cell": {"a": 2.785, "b": 3.403, "c": 5.592}, "sites": [["Mn", "1a", 0, 0, 0], ["Fe", "1c", 0, 0, 0.5], ["Al", "2t", 0.5, 0.5, 0.2605]], "relaxed_in": "r²SCAN", "before_relaxation": {"source": "a calculated one from the Alexandria database", "space_group": "P4/mmm", "cell": {"a": 2.882, "c": 5.961}, "sites": [["Mn", "1a", 0, 0, 0], ["Fe", "1b", 0, 0, 0.5], ["Al", "2h", 0.5, 0.5, 0.2693]]}}, "values": {"formation_energy_eV_per_atom": -0.262, "energy_above_hull_meV_per_atom": 29, "cohesive_energy_eV_per_atom": 4.03, "band_gap_eV": 0.0, "states_at_fermi_level_per_eV_per_atom": 0.4, "unenhanced_sommerfeld_coefficient_mJ_per_K2_per_mol_of_atoms": 0.95, "density_g_per_cm3": 5.16, "volume_Å3_per_atom": 13.25, "magnetic_order": "antiferromagnetic", "kind_of_order_is_decided_in_this_method": true, "net_moment_μB_per_formula_unit": 0.0, "dimensions_of_bonding": 3, "is_polar": false, "nearest_neighbours_Å": {"Fe–Al": 2.57, "Mn–Al": 2.64}, "neighbours": {"Mn": "8 Al at 2.64 Å, 2 Mn at 2.79 Å and 2 Fe at 2.80 Å [cuboctahedron]", "Fe": "8 Al at 2.57 Å, 2 Fe at 2.79 Å and 2 Mn at 2.80 Å [cuboctahedron]", "Al": "4 Fe at 2.57 Å, 4 Mn at 2.64 Å and 4 Al (1 at 2.68, 2 at 2.79 and 1 at 2.91 Å) [cuboctahedron]"}, "lowest_mixture_of_other_formulas": [{"formula": "MnAl", "space_group": "P4/mmm", "share_of_atoms": 0.5, "formation_energy_eV_per_atom": -0.324, "structure_is_from": "the Materials Project"}, {"formula": "Fe3Al4", "space_group": "C2/m", "share_of_atoms": 0.35, "formation_energy_eV_per_atom": -0.251, "structure_is_by_analogy": true}, {"formula": "Fe2Al", "space_group": "P-3m1", "share_of_atoms": 0.15, "formation_energy_eV_per_atom": -0.227, "structure_is_from": "Alexandria"}], "energy_above_that_mixture_meV_per_atom": 22}, "measured": ["Measured on MnAl2Fe (alloy, Pm-3m): saturation moment per atom 0.44 μB (2 K, SQUID).", "Measured on MnAl2Fe (alloy, Pm-3m): saturation moment per atom 0.4725 μB (5 K, vibrating sample magnetometry)."], "notes_on_the_results": {"notes": ["The crystal's relaxation began in space group P4/mmm with 4 atoms in the primitive cell, and didn't keep that symmetry.", "The crystal lies 29 meV per atom above another structure of this formula, one from our own calculations in space group I4/mmm. That structure has a formation energy of −0.291 eV per atom and 13.3 Å³ per atom, and is listed with 4 atoms in its primitive cell. On its own mesh of k-points, that structure's gap is zero in r²SCAN.", "Against the structure on which the magnetic orders were first compared, the lowest one's relaxation strains the crystal by up to 11.0%."]}, "run_times": {"relaxation_and_ground_state": ["The learned potential PET-OMat, first guess at the structure, which DFT may not use (4 atoms): 8 s on 4 vCPUs (Intel Xeon).", "r²SCAN single point, 46 runs: from 4 s (4 atoms, 810 k-points, spin-polarised, light settings) to 35 s (16 atoms, 256 k-points, spin-polarised, light settings) on 4 vCPUs, summing to 7.2 min.", "r²SCAN single point (8 atoms, 392 k-points, spin-polarised, light settings): 4 s on 16 vCPUs (AMD EPYC).", "r²SCAN relaxation, 12 runs (spin-polarised): from 8 s (4 atoms, 810 k-points, 6 steps) to 37 s (8 atoms, 350 k-points, 11 steps) on 4 vCPUs, summing to 3.7 min.", "r²SCAN relaxation (8 atoms, 350 k-points, spin-polarised, 5 steps): 5 s on 16 vCPUs (AMD EPYC).", "r²SCAN relaxation, 2 runs (8 atoms, 840 k-points, spin-polarised, 4 steps): 3 to 4 s each on one H100 GPU.", "r²SCAN relaxation (8 atoms, 400 k-points, spin-polarised, 13 steps): 16 min on 4 vCPUs (Intel Xeon Platinum 8259CL).", "r²SCAN single point with band energies (8 atoms, 840 k-points, bands at 355 k-points, spin-polarised): 3 s on one H100 GPU.", "Together these used 1.8 vCPU-hours and 10 s of an H100."]}}